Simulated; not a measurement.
{"film": "amorphous In–Ga–Zn oxide (In:Ga:Zn = 3:1:1)", "defect": "one added H", "method": "Plane-wave PAW DFT in VASP 6.6.1, with the potentials In_d, Ga_d_GW, Zn, O and H, at 450 eV, in a periodic amorphous cell of about 72 metal atoms, made self-consistent at the one k-point (¼, ¼, ¼). Each run begins with a rough one in PBEsol, which in a charged cell gives a BRMIX warning, as it starts from neutral atoms. Every run is a single point at a structure that r²SCAN relaxed in our DFT code, in a cell that a learned potential had quenched. A defect's structure is a minimum from a search about one site. It needn't be the lowest there, nor its charge the stable one. The cell has one defect for about 100 O, and a uniform background cancels any charge. Its O are matched to the perfect film's by the least movement, which also names any vacant site, and a distance from the defect is from the nearest of that site and its H. The O K edge is the absorption of X-rays by one O's 1s electron, in the dipole approximation, as the mean of three polarisations. The cell is made self-consistent, without spin, with a whole 1s electron or half of one taken from that O and from the cell, in the meta-GGA r²SCAN or LAK. With that density held, the empty levels are found at four special k-points. A line's energy is its level, plus the cost in total energy of the whole hole in the same functional, plus one constant for each method, which puts crystalline ZnO's highest peak at 537.6 eV, the median of seven published spectra, which span 1.1 eV. Lines are Gaussians, 1 eV wide at half height, and there are no vibrations or excitations of a second electron. Everything is for 528 to 548 eV. The edge is where the cross-section first reaches 0.25 Mb, the mean energy is weighted by it, and a peak is a maximum that stands out by 3% of the highest. An initial-state shift is the depth of r²SCAN's 1s level with no hole, less the mean in the perfect cell. For that, the levels of the half of the atoms that lie furthest from the defect are aligned with the perfect cell's. The O is the hydroxyl's, or at a vacancy the one within 4 Å whose level the vacancy changes most, up or down. It's compared with the O at the same site of the perfect film. A film's spectrum would be the mean over all its O. The initial-state shifts aren't corrected for the charged defect's periodic images or background. In, Ga and Zn count as bonded to O within 2.65, 2.35 and 2.5 Å, and to H within 2.45, 2.2 and 2.25, and H to O within 1.3.", "film's_making": "The film is modelled by 8 cubic, periodic and stoichiometric cells of 168 atoms, with no surface and no hydrogen of their own. A learned potential cooled each from a melt, at 10 K/ps from 1,900 to 700 K, at no pressure. r²SCAN relaxed the cells to zero pressure, though a cube keeps a shear stress of about 1 GPa, and aged them: it put a vacancy (neutral, and +2) or a proton at each O, or a hydride beside each metal atom, relaxed, undid that and relaxed again, and kept any form that was over 0.04 eV lower with no O–O or metal–metal bond. A wider search can still find lower ones. A sputtered or ALD film isn't made so, and its structure may differ.", "known_errors": "At three sites in r²SCAN with a whole hole, a 3×3×3 mesh in place of the four k-points changed the cross-section by 1% on average, and moved the edge and peaks by at most 0.1 eV, though a faint peak can come or go. No larger cell was tried, and no second code has repeated a spectrum.", "lab_check": "Six measured peaks of crystalline β-Ga₂O₃, In₂O₃ and Mg(OH)₂ were compared with our nearest ones. On the scale that we had fixed beforehand, from the highest peaks of ZnO and MgO, r²SCAN's with a whole hole were 1.0 eV off on average, or 30% of the peaks' spacing, which misses our bar of 15%. That matched different peaks of MgO, so after seeing the spectra we set the scale here on ZnO alone. On it the miss is 0.5 eV (15%) with a whole hole in either functional, which is no fresh test. Half a hole does as well on the oxides, but gives no separate first peak in the hydroxide. The heights weren't checked, and we found no measured spectrum of a film like these or of a defect.", "series": "O K edges: added H atoms in amorphous In–Ga–Zn oxide (In:Ga:Zn = 3:1:1)", "cell": {"name": "cell 3, site 136", "atoms_with_no_defect": "In42 Ga14 Zn14 O98", "side_Å": 13.0, "film's_density_g/cm³": 6.27}, "charge": "+1", "hydrogen_is": "a hydroxyl", "atoms_within_4_Å_of_the_defect_or_described_below,_by_their_numbers_in_this_cell,_xyz_in_Å": "H 168: 0.00 0.00 0.00; O 90: -0.46 -0.36 -0.80; O 127: 0.79 0.95 1.28; In 3: 0.75 -1.94 -1.59; In 37: -0.91 1.39 -2.15; In 24: -2.65 -1.01 -0.04; Ga 50: 0.48 2.72 0.70; O 120: -2.02 -0.80 1.93; In 13: -0.95 0.78 2.77; O 135: -2.73 1.09 -0.96; Ga 47: 2.56 0.57 1.68; O 85: 0.41 -3.17 -0.05; O 74: -1.33 2.51 1.63; O 141: 1.24 1.49 -2.66; O 136: -0.32 3.14 -0.93; O 115: 2.62 -1.19 -2.15; O 124: 2.34 2.96 -0.19; O 76: 3.74 0.50 0.25; O 75: -2.19 -3.03 -1.07", "O": "atom 90", "is": "a hydroxyl's O", "neighbours_(and_how_many_O_each_metal_has)": "In at 2.14 Å (4 O), In at 2.25 Å (6 O), In at 2.40 Å (6 O); H at 0.990 Å", "from_the_defect_Å": 0.99, "in_the_perfect_film": "In at 2.03 Å (4 O), In at 2.11 Å (6 O), In at 2.11 Å (6 O)", "moved_from_there_Å": 0.22, "initial-state_shift_in_r²SCAN_eV": 1.12, "of_which_the_change_from_the_perfect_film_eV": 1.56, "absorption_in_the_perfect_film": {"cross-section_in_Mb_at_every_0.5_eV_from_528_eV": {"r²SCAN, whole hole": "0.00 0.00 0.00 0.00 0.02 0.06 0.17 0.36 0.61 0.83 0.94 0.86 0.61 0.50 0.57 0.61 0.58 0.62 0.77 0.89 0.84 0.72 0.67 0.58 0.49 0.44 0.41 0.37 0.34 0.31 0.28 0.29 0.29 0.30 0.31 0.32 0.35 0.36 0.35 0.34 0.35", "r²SCAN, half a hole": "0.00 0.00 0.00 0.02 0.05 0.11 0.20 0.37 0.57 0.80 1.02 0.93 0.67 0.61 0.67 0.65 0.63 0.75 0.94 1.00 0.92 0.93 0.91 0.80 0.68 0.61 0.55 0.47 0.41 0.36 0.35 0.34 0.34 0.34 0.35 0.38 0.40 0.39 0.37 0.37 0.38", "LAK, whole hole": "0.00 0.00 0.00 0.00 0.02 0.08 0.20 0.39 0.61 0.80 0.92 0.86 0.63 0.52 0.56 0.60 0.57 0.62 0.79 0.87 0.77 0.67 0.62 0.54 0.47 0.42 0.40 0.37 0.34 0.30 0.28 0.28 0.28 0.29 0.30 0.31 0.35 0.36 0.34 0.33 0.34"}, "peaks_in_eV_(and_Mb)": {"r²SCAN, whole hole": "533.0 (0.95), 535.4 (0.61), 537.6 (0.90)", "r²SCAN, half a hole": "533.1 (1.04), 535.1 (0.67), 537.4 (1.01), 545.9 (0.40)", "LAK, whole hole": "533.1 (0.92), 535.5 (0.60), 537.4 (0.87), 546.4 (0.36)"}, "edge_eV": {"r²SCAN, whole hole": 531.24, "r²SCAN, half a hole": 531.17, "LAK, whole hole": 531.16}, "mean_energy_eV": {"r²SCAN, whole hole": 538.16, "r²SCAN, half a hole": 538.29, "LAK, whole hole": 538.1}}, "absorption_with_the_defect": {"cross-section_in_Mb_at_every_0.5_eV_from_528_eV": {"r²SCAN, whole hole": "0.00 0.00 0.00 0.00 0.00 0.00 0.00 0.00 0.01 0.04 0.14 0.35 0.62 0.82 0.89 0.81 0.67 0.66 0.70 0.81 1.22 1.54 1.45 1.22 1.00 0.87 0.67 0.46 0.38 0.33 0.31 0.29 0.27 0.26 0.26 0.27 0.29 0.30 0.30 0.29 0.30", "r²SCAN, half a hole": "0.00 0.00 0.00 0.00 0.00 0.00 0.00 0.01 0.03 0.08 0.18 0.37 0.59 0.77 0.87 0.71 0.52 0.50 0.51 0.54 0.72 1.09 1.41 1.38 1.32 1.51 1.44 1.04 0.74 0.55 0.47 0.39 0.33 0.33 0.34 0.35 0.36 0.36 0.35 0.34 0.35", "LAK, whole hole": "0.00 0.00 0.00 0.00 0.00 0.00 0.00 0.00 0.01 0.04 0.14 0.33 0.59 0.81 0.91 0.88 0.74 0.69 0.70 0.79 1.17 1.51 1.42 1.17 0.95 0.80 0.63 0.46 0.38 0.34 0.31 0.29 0.27 0.26 0.26 0.27 0.28 0.29 0.30 0.30 0.30"}, "peaks_in_eV_(and_Mb)": {"r²SCAN, whole hole": "534.9 (0.89), 538.6 (1.55)", "r²SCAN, half a hole": "535.0 (0.87), 539.2 (1.44), 540.7 (1.55)", "LAK, whole hole": "535.1 (0.92), 538.6 (1.52)"}, "edge_eV": {"r²SCAN, whole hole": 533.28, "r²SCAN, half a hole": 533.21, "LAK, whole hole": 533.32}, "mean_energy_eV": {"r²SCAN, whole hole": 539.12, "r²SCAN, half a hole": 539.75, "LAK, whole hole": 539.1}}, "change_from_the_perfect_film_eV": {"edge": {"r²SCAN, whole hole": 2.05, "r²SCAN, half a hole": 2.04, "LAK, whole hole": 2.16}, "mean energy": {"r²SCAN, whole hole": 0.96, "r²SCAN, half a hole": 1.46, "LAK, whole hole": 1.01}}, "run_times": ["r²SCAN ground state, with core levels and field gradients, in VASP, 2 runs (168 to 169 atoms): 531 to 739 s each on 16 vCPUs (AMD EPYC, Intel Xeon).", "r²SCAN single point with a core hole, and its absorption at that density, in VASP, 2 runs (168 to 169 atoms): 2,491 to 3,026 s each on 16 vCPUs (AMD EPYC).", "r²SCAN single point with half a core hole, and its absorption at that density, in VASP, 2 runs (168 to 169 atoms): 2,560 to 3,032 s each on 16 vCPUs (AMD EPYC).", "LAK single point with a core hole, and its absorption at that density, in VASP, 2 runs (168 to 169 atoms): 2,545 to 2,745 s each on 16 vCPUs (AMD EPYC).", "LAK ground state, with core levels and field gradients, in VASP, 2 runs (168 to 169 atoms): 599 to 638 s each on 16 vCPUs (Intel Xeon)."]}